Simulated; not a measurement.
{"material": "amorphous SiO₂/largely crystalline HfO₂ with an oxide layer of 50% P and 50% V, at 10.9×10¹⁴ cations/cm²", "family": "thinner and thicker dipole layers between amorphous silica and largely crystalline hafnia", "design": {"dopant": "P", "codopant": "V", "share": 50, "cations": 12}, "added_cations_1e14_per_cm2": {"P": 5.44, "V": 5.44}, "method": "Learned potentials made this structure. NEP89 quenched the two films, and PET-MAD relaxed them, and then, with every mass set to 25 u, melted the middle of the stack at 5000 K, held it at 3200 K for 4.5 ps, cooled it to 1400 K in 9 ps and then to 100 K, and relaxed it. r²SCAN at 500 eV (PAW, Γ point, dipole correction) then relaxed it for up to 12 steps, towards 0.12 eV/Å. Atoms tagged 0 stayed where the potentials put them, and those tagged 2 moved as one body. The undoped stacks' and crystalline oxides' values were calculated beforehand in the DFT code, with the same PAW files. A threshold shift is the vacuum step of a blank, which is the same stack with a layer of HfO₂, less this stack's. In trials with P alone, at eight cations a cell, no chain of bonds joined the silica to the hafnia in 3 of 16 cells. The shift of such a cell is that of two separate faces with the oxide between them, and not of a bonded gate stack. The blank's layer has as many cations as this one. What HSE06 adds to the blank is taken from a blank with eight. No cell was tested for whether bonds still join the silica to the hafnia.", "check_against_measurements": "At this dose the method failed its check. With La, Al and Y, mean shifts from the blank were 0.37 V off, where predicting no shift gives 0.29, though the three came out in the measured order. From the stack with no layer, which wasn't the check's zero, they were 0.20 V off. The measured values were interpolated or scaled from other doses, and the other elements and quantities are unchecked at this one. No measured shift was compared for P. No measured shift was compared for V.", "limits": "There is no silicon channel, gate metal or fixed charge, and the layer was put at the interface by hand. The potentials have no explicit long-range electrostatics. PET-MAD's energies favour large dipoles more than r²SCAN's do, so it probably exaggerates differences between layers. The slab's free faces can set its gap. The melt's height is fixed by an assumed volume for each oxide, which the added thickness mostly repeats.", "note": "This is one small glass. Its step scatters from glass to glass by 0.6 to 1.2 V, depending on the layer, so only the mean of many is a prediction. A state's shares are as the DFT code divides it among the atoms, and another division would give other shares.", "zero_of_the_shifts": "The blank only adds HfO₂ to HfO₂, which should shift nothing, yet its vacuum step lies 0.41 ± 0.05 V from that of the stack with no layer, for an unknown cause. So the zero of these shifts is unsure by about that much, and those from the blank were mostly more negative than the measured ones.", "r2SCAN": {"vacuum_step_hafnia_less_silica_eV": -0.199, "slab_gap_eV": 1.146, "highest_filled_state_shares": {"Si": 0.0, "O": 0.95, "Hf": 0.05, "V": 0.0, "P": 0.0}, "lowest_empty_state_shares": {"Si": 0.0, "O": 0.22, "Hf": 0.0, "V": 0.77, "P": 0.01}, "threshold_shift_V": -2.029, "largest_force_left_eV_per_angstrom": 0.119, "dopants": {"P": {"effective_coordination_number": 3.69, "oxygen_bond_angstrom": 1.524, "share_of_its_oxygens_on_Si": 0.26, "share_of_its_oxygens_on_Hf": 0.13}, "V": {"effective_coordination_number": 3.6, "oxygen_bond_angstrom": 1.7, "share_of_its_oxygens_on_Si": 0.09, "share_of_its_oxygens_on_Hf": 0.18}}, "Si_O_Si_bridges": 44, "oxygens_on_one_Si": 8, "O_O_bonds": 0}, "structure_from_the_learned_potentials": {"cell_angstrom": [10.5, 10.5, 32.0], "elements": "Si O O O O O O Si O Si O O Si O Si Si O O O O O O O Si O Si Si Si O Si O O Si O Si O O O Si Si O O O O O O Si Si O O O O O O Si Si O O O O O Si Si O O O O Si O Si O Si O Hf Hf O Hf Hf Hf O O Hf Hf O O Hf Hf O Hf O O O O O O O Hf O Hf Hf O O O Hf O O O O O O Hf O O Hf O O O Hf O O O Hf O O O Hf O Hf O O O O O O O Hf Hf O Hf Hf O O O O V O P O O O O O O O O O V O O O O O O O P P P P O O V O O O V O O O O V P O O V O O", "tags": "000101010101000101100110101010011100000101101001111000110010110010111110122221212221221211212122211112212211221111111222222112211121212112212111111111111111111111111111111111111111111111", "positions_angstrom": [[4.192, 7.309, 6.252], [10.113, 2.678, 6.928], [5.676, 0.878, 5.13], [1.588, 2.549, 13.793], [7.445, 2.252, 6.636], [5.32, 4.574, 11.63], [2.158, 2.069, 6.407], [5.45, 8.242, 11.772], [2.629, 6.923, 6.025], [0.856, 2.322, 12.375], [1.363, 6.406, 8.353], [2.543, 5.166, 10.625], [7.486, 5.762, 8.587], [6.693, 7.176, 8.474], [5.198, 10.013, 5.949], [8.863, 0.233, 9.664], [8.448, 8.192, 6.386], [7.414, 5.226, 10.069], [6.4, 1.587, 12.615], [10.499, 6.681, 5.985], [5.989, 3.708, 5.262], [3.961, 3.192, 9.892], [1.171, 7.313, 10.803], [3.377, 1.341, 7.202], [10.156, 8.813, 12.178], [1.363, 6.176, 6.725], [0.486, 10.104, 11.554], [5.959, 2.256, 6.013], [1.766, 7.869, 13.364], [1.162, 3.162, 7.088], [6.44, 9.789, 6.971], [8.113, 4.916, 12.318], [1.246, 5.938, 9.932], [10.427, 10.407, 10.061], [8.837, 1.728, 7.233], [5.156, 6.067, 5.893], [8.263, 9.516, 8.789], [6.666, 4.734, 7.633], [5.213, 7.354, 9.09], [9.7, 4.912, 11.888], [4.788, 8.552, 5.346], [8.191, 7.97, 13.971], [4.732, 5.89, 9.578], [4.737, 2.256, 7.113], [8.02, 0.354, 11.013], [1.644, 3.34, 8.644], [6.424, 5.077, 6.039], [7.209, 0.219, 12.366], [6.167, 9.517, 12.38], [3.167, 9.953, 14.031], [10.219, 3.442, 12.269], [8.926, 6.031, 7.903], [8.643, 1.626, 8.841], [3.774, 10.405, 6.619], [5.732, 2.044, 13.993], [6.756, 5.391, 11.552], [4.245, 7.67, 7.85], [7.83, 5.786, 5.538], [5.156, 8.498, 10.199], [1.404, 4.589, 6.402], [10.356, 6.112, 12.791], [0.589, 7.446, 12.31], [8.938, 6.659, 6.393], [8.978, 0.225, 6.621], [0.153, 0.876, 12.468], [2.813, 1.052, 8.7], [10.341, 5.174, 10.375], [2.555, 2.406, 9.628], [1.824, 2.209, 11.059], [4.124, 4.7, 10.477], [6.355, 6.922, 11.902], [8.029, 9.513, 7.178], [7.697, 9.651, 23.158], [9.562, 1.571, 26.443], [4.314, 9.404, 25.342], [0.815, 7.965, 26.866], [6.063, 1.569, 26.444], [1.025, 3.255, 21.224], [9.562, 6.82, 26.442], [5.962, 7.255, 21.154], [2.564, 8.288, 25.05], [7.812, 9.407, 25.345], [2.563, 6.817, 26.439], [5.996, 1.972, 21.221], [0.809, 5.524, 26.809], [0.813, 4.154, 25.34], [9.648, 5.64, 22.72], [7.808, 5.527, 26.815], [2.484, 0.684, 22.734], [0.806, 9.738, 23.237], [7.814, 2.719, 26.869], [10.17, 9.489, 14.886], [6.063, 3.04, 25.054], [5.966, 9.77, 21.231], [7.814, 7.968, 26.87], [4.312, 7.965, 26.868], [7.811, 4.157, 25.343], [4.354, 9.685, 23.226], [7.585, 8.542, 21.32], [5.997, 0.592, 22.764], [7.815, 1.717, 23.087], [2.563, 3.037, 25.048], [4.311, 2.716, 26.868], [4.29, 8.442, 21.557], [7.808, 0.278, 26.818], [9.551, 0.318, 24.858], [2.613, 7.237, 21.207], [6.089, 4.439, 21.311], [0.815, 2.716, 26.867], [2.558, 0.313, 24.857], [2.603, 5.849, 22.744], [8.038, 6.891, 22.492], [4.349, 4.438, 23.206], [4.338, 3.177, 21.555], [5.02, 9.663, 16.767], [4.342, 6.969, 23.03], [8.27, 10.492, 13.589], [0.813, 9.404, 25.341], [9.561, 8.292, 25.054], [6.058, 0.317, 24.858], [0.809, 0.275, 26.81], [4.313, 4.155, 25.341], [2.559, 5.563, 24.856], [1.118, 6.992, 18.068], [8.942, 0.674, 18.378], [6.063, 6.817, 26.442], [6.057, 5.566, 24.856], [6.101, 5.871, 22.696], [2.589, 9.745, 21.41], [2.661, 2.012, 21.141], [4.313, 0.274, 26.813], [9.554, 9.284, 21.441], [6.064, 8.29, 25.054], [4.263, 1.743, 23.045], [9.55, 5.567, 24.857], [7.676, 3.116, 21.633], [9.471, 0.387, 22.733], [9.562, 3.041, 25.054], [2.563, 1.568, 26.441], [0.96, 8.462, 21.565], [4.312, 5.523, 26.812], [0.761, 6.949, 22.976], [7.803, 4.462, 23.237], [0.893, 4.383, 23.123], [4.278, 2.531, 17.631], [9.22, 5.559, 18.376], [2.794, 9.008, 12.991], [6.602, 5.174, 18.796], [7.434, 10.203, 16.49], [2.155, 9.102, 17.291], [5.157, 3.789, 16.548], [10.175, 8.94, 17.429], [6.683, 3.176, 14.632], [6.053, 5.62, 15.023], [4.235, 3.263, 19.053], [3.966, 8.122, 12.43], [7.871, 4.455, 18.252], [1.01, 9.025, 19.526], [0.575, 1.669, 22.512], [4.128, 8.849, 19.299], [7.937, 7.708, 16.98], [2.866, 2.655, 16.55], [2.701, 4.495, 21.271], [5.745, 0.71, 14.965], [0.962, 8.551, 18.114], [8.96, 9.192, 14.139], [6.049, 0.276, 16.417], [6.31, 4.334, 15.645], [8.744, 1.301, 20.868], [1.024, 4.555, 19.394], [8.367, 9.038, 17.694], [7.624, 4.202, 16.534], [5.864, 1.47, 17.352], [8.187, 2.954, 19.262], [0.205, 5.928, 19.189], [2.088, 9.714, 11.717], [3.61, 0.836, 18.325], [10.297, 6.655, 20.665], [9.519, 4.1, 21.351], [2.85, 3.182, 14.821], [9.224, 1.666, 19.426], [4.251, 2.61, 13.889], [0.139, 2.186, 19.568], [3.702, 9.706, 17.995], [7.903, 8.748, 19.286], [2.786, 4.747, 14.765]]}, "structure_after_r2SCAN": {"cell_angstrom": [10.5, 10.5, 32.0], "elements": "Si O O O O O O Si O Si O O Si O Si Si O O O O O O O Si O Si Si Si O Si O O Si O Si O O O Si Si O O O O O O Si Si O O O O O O Si Si O O O O O Si Si O O O O Si O Si O Si O Hf Hf O Hf Hf Hf O O Hf Hf O O Hf Hf O Hf O O O O O O O Hf O Hf Hf O O O Hf O O O O O O Hf O O Hf O O O Hf O O O Hf O O O Hf O Hf O O O O O O O Hf Hf O Hf Hf O O O O V O P O O O O O O O O O V O O O O O O O P P P P O O V O O O V O O O O V P O O V O O", "tags": "000101010101000101100110101010011100000101101001111000110010110010111110122221212221221211212122211112212211221111111222222112211121212112212111111111111111111111111111111111111111111111", "positions_angstrom": [[4.192, 7.309, 6.252], [10.113, 2.678, 6.928], [5.676, 0.878, 5.13], [1.775, 2.542, 13.75], [7.445, 2.252, 6.636], [5.329, 4.621, 11.639], [2.158, 2.069, 6.407], [5.478, 8.286, 11.769], [2.629, 6.923, 6.025], [0.916, 2.332, 12.402], [1.363, 6.406, 8.353], [2.55, 5.179, 10.634], [7.486, 5.762, 8.587], [6.693, 7.176, 8.474], [5.198, 10.013, 5.949], [8.838, 0.24, 9.692], [8.448, 8.192, 6.386], [7.409, 5.242, 10.072], [6.553, 1.668, 12.805], [10.499, 6.681, 5.985], [5.989, 3.708, 5.262], [3.965, 3.205, 9.903], [1.171, 7.323, 10.799], [3.377, 1.341, 7.202], [10.171, 8.828, 12.206], [1.363, 6.176, 6.725], [0.483, 10.127, 11.591], [5.959, 2.256, 6.013], [1.797, 7.879, 13.356], [1.162, 3.162, 7.088], [6.44, 9.789, 6.971], [8.138, 4.91, 12.309], [1.251, 5.945, 9.938], [10.401, 10.43, 10.103], [8.837, 1.728, 7.233], [5.156, 6.067, 5.893], [8.263, 9.516, 8.789], [6.666, 4.734, 7.633], [5.213, 7.354, 9.09], [9.731, 4.92, 11.913], [4.788, 8.552, 5.346], [8.177, 7.953, 14.082], [4.725, 5.894, 9.568], [4.737, 2.256, 7.113], [8.005, 0.382, 11.054], [1.644, 3.34, 8.644], [6.424, 5.077, 6.039], [7.24, 0.254, 12.448], [6.15, 9.59, 12.386], [3.21, 9.964, 14.013], [10.297, 3.478, 12.338], [8.926, 6.031, 7.903], [8.643, 1.626, 8.841], [3.774, 10.405, 6.619], [5.94, 2.23, 14.175], [6.777, 5.425, 11.568], [4.245, 7.67, 7.85], [7.83, 5.786, 5.538], [5.186, 8.513, 10.189], [1.404, 4.589, 6.402], [10.364, 6.143, 12.796], [0.607, 7.469, 12.312], [8.938, 6.659, 6.393], [8.978, 0.225, 6.621], [0.18, 0.901, 12.515], [2.813, 1.052, 8.7], [10.356, 5.168, 10.39], [2.562, 2.41, 9.627], [1.824, 2.204, 11.046], [4.132, 4.716, 10.49], [6.4, 6.972, 11.889], [8.029, 9.513, 7.178], [7.92, 10.421, 23.528], [9.777, 2.356, 26.826], [4.53, 10.189, 25.725], [1.031, 8.75, 27.25], [6.278, 2.354, 26.827], [1.25, 4.003, 21.606], [9.777, 7.605, 26.825], [6.184, 8.016, 21.543], [2.779, 9.073, 25.433], [8.027, 10.192, 25.728], [2.779, 7.602, 26.822], [6.197, 2.734, 21.602], [1.025, 6.31, 27.192], [1.028, 4.939, 25.724], [9.848, 6.387, 23.099], [8.023, 6.312, 27.198], [2.708, 1.425, 23.117], [1.027, 10.497, 23.604], [8.03, 3.504, 27.252], [10.163, 9.466, 15.009], [6.279, 3.825, 25.437], [6.198, 10.525, 21.605], [8.03, 8.753, 27.253], [4.528, 8.75, 27.251], [8.027, 4.942, 25.726], [4.557, 10.466, 23.596], [7.814, 9.298, 21.703], [6.223, 1.35, 23.142], [8.038, 2.489, 23.45], [2.779, 3.822, 25.431], [4.526, 3.501, 27.251], [4.507, 9.194, 21.954], [8.024, 1.063, 27.201], [9.766, 1.103, 25.241], [2.826, 7.997, 21.594], [6.298, 5.206, 21.674], [1.031, 3.501, 27.25], [2.774, 1.098, 25.24], [2.804, 6.614, 23.117], [8.258, 7.658, 22.878], [4.566, 5.219, 23.598], [4.554, 3.932, 22.013], [5.347, 10.173, 17.244], [4.552, 7.732, 23.411], [8.291, 10.455, 13.666], [1.029, 10.189, 25.724], [9.777, 9.077, 25.437], [6.274, 1.102, 25.241], [1.025, 1.06, 27.194], [4.528, 4.94, 25.724], [2.775, 6.348, 25.239], [1.231, 7.644, 18.424], [9.243, 1.31, 18.776], [6.279, 7.602, 26.826], [6.272, 6.351, 25.239], [6.318, 6.634, 23.073], [2.797, 10.504, 21.769], [2.9, 2.768, 21.539], [4.529, 1.059, 27.196], [9.775, 10.056, 21.804], [6.28, 9.075, 25.437], [4.489, 2.51, 23.464], [9.766, 6.352, 25.24], [7.889, 3.876, 22.0], [9.697, 1.15, 23.114], [9.778, 3.826, 25.437], [2.779, 2.353, 26.824], [1.172, 9.226, 21.91], [4.528, 6.308, 27.195], [0.94, 7.709, 23.296], [8.013, 5.223, 23.603], [1.103, 5.15, 23.484], [4.364, 3.137, 17.632], [9.312, 6.156, 18.632], [2.819, 9.021, 12.981], [6.715, 5.616, 18.953], [7.703, 10.919, 16.841], [2.406, 9.667, 17.62], [5.299, 4.336, 16.566], [10.427, 9.644, 17.688], [6.909, 3.323, 14.872], [6.343, 5.79, 14.779], [4.151, 3.993, 18.937], [3.983, 8.141, 12.398], [8.034, 4.991, 18.401], [1.217, 9.72, 19.837], [0.794, 2.429, 22.89], [4.314, 9.563, 19.719], [8.154, 8.444, 17.297], [2.995, 3.064, 16.48], [2.929, 5.249, 21.643], [5.876, 0.962, 15.225], [1.164, 9.207, 18.439], [8.95, 9.167, 14.272], [6.263, 0.815, 16.724], [6.539, 4.654, 15.67], [8.955, 2.05, 21.23], [1.189, 5.281, 19.781], [8.622, 9.75, 18.05], [7.774, 4.686, 16.659], [5.99, 2.108, 17.478], [8.448, 3.61, 19.506], [0.279, 6.586, 19.516], [2.086, 9.729, 11.72], [3.808, 1.461, 18.503], [10.423, 7.386, 20.959], [9.726, 4.843, 21.709], [2.968, 3.386, 14.723], [9.48, 2.354, 19.792], [4.482, 2.843, 13.98], [0.387, 2.881, 19.956], [3.925, 10.309, 18.342], [8.171, 9.426, 19.637], [2.813, 4.923, 14.466]]}, "run_times": ["melt and quench of 2 cells with the learned potential PET-MAD, 64 runs (186 atoms): 2,482 to 6,458 s each on 4 vCPUs (AMD EPYC, Intel Xeon).", "r²SCAN relaxation, 127 runs (186 atoms): 178 to 1,046 s each on 16 vCPUs (AMD EPYC, Intel Xeon).", "HSE06 single point, 4 runs (186 atoms): 775 to 1,343 s each on 16 vCPUs (AMD EPYC, Intel Xeon)."]}